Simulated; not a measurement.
{"material": "amorphous Nb₀.₆Hf₀.₄O₂.₃ on GaN", "family": "amorphous insulators on GaN and silicon carbide", "design": {"channel": "GaN", "host": "Nb", "guest": "Hf", "share": 0.4, "nitrogen": 0}, "what": "one periodic stack of amorphous Nb₀.₆Hf₀.₄O₂.₃ and GaN(0001), with two interfaces", "formula": "Ga120Hf12Nb18H18N120O78", "method": "Quenched from the melt with the learned potential PET-MAD, and partly relaxed in r²SCAN with the channel's inner planes held. The barriers use this stack's line-up, HSE06 edges for the channel, and dielectric-dependent PBE0 edges for the vibrating glass. The channel is two mirrored halves, whose backs are capped with hydrogen and face each other across a gap.", "check_against_measurements": {"summary": "Barriers for holes were compared with 18 photoemission values from three groups, mostly of simple oxides on GaN. A change of insulator within one group's values was 0.63 eV off, against 1.03 eV for predicting no change, but among the metal oxides alone it was hardly better than predicting no change. Barriers for electrons failed the same check (1.6 eV off, no better than no change), and oxynitrides, the interface's own dipole and the other properties are unchecked.", "properties": {"barrier for holes": {"bar": "missed, with an error in a change of 0.63 eV, where 0.5 was allowed and predicting no change gives 1.03", "least_change_taken_as_resolved": "0.65 eV"}}, "failed": {"barrier for electrons": "an error in a change of 1.63 eV, against a bar of 0.50 and 1.60 for predicting no change"}}, "known_limit": "Against 12 measured cases on GaN and SiC, ten of this method's conduction edges were within about 0.8 eV, as often high as low. MgO's was about 3 eV too low, and that of an oxide of Al and Ti 1.5 eV too high. So a change in the barrier for electrons between insulators was no better than predicting none.", "caveats": ["By our own rule, a cell is partly crystallised if its cations' strongest Bragg peak is over half a perfect crystal's. Glassy ones have 0.15 to 0.4 of it, and some lie between.", "The hybrid's gaps of these glasses can miss those of real films by about 2 eV either way. Silica's is 9.9 eV against a measured 8.9 (Afanas'ev and Stesmans, 2000), and MgO's barriers on GaN are 2.3 eV for holes and 0.1 for electrons, against a measured 1.2 and 2.8 (Supardan and colleagues, 2019)."], "quench_ps": 13.8, "partly_crystallised": false, "strongest_bragg_peak_of_the_cations": 0.38, "barriers_ev": {"electrons": 0.857, "holes": 1.199}, "r2scan_gap_at_one_k_point_ev": 2.226, "largest_force_left_ev_angstrom": 0.555, "structure_from_learned_potential": {"lattice_angstrom": [[9.567, 5.524, 0.0], [-9.567, 5.524, 0.0], [0.0, 0.0, 46.092]], "sites_fractional": [["Ga", 0.9966, 0.5002, 0.6111], ["Ga", 0.1683, 0.8413, 0.6084], ["Ga", 0.9955, 0.9982, 0.61], ["Ga", 0.1635, 0.3287, 0.6099], ["Ga", 0.3328, 0.6674, 0.6064], ["Ga", 0.3357, 0.1694, 0.6074], ["Ga", 0.4969, 0.5018, 0.6083], ["Ga", 0.6647, 0.8339, 0.6086], ["Ga", 0.5009, 0.0013, 0.606], ["Ga", 0.6695, 0.3342, 0.6061], ["Ga", 0.8309, 0.666, 0.6056], ["Ga", 0.8335, 0.1731, 0.6116], ["N", 0.1637, 0.6691, 0.5966], ["N", 0.3354, 0.003, 0.5932], ["N", 0.1647, 0.1622, 0.5951], ["N", 0.3282, 0.4958, 0.5947], ["N", 0.5005, 0.8347, 0.5938], ["N", 0.5026, 0.3384, 0.5943], ["N", 0.6625, 0.6667, 0.5939], ["N", 0.8311, 0.0044, 0.5961], ["N", 0.6691, 0.1671, 0.5944], ["N", 0.8351, 0.5015, 0.5939], ["N", 0.9995, 0.8355, 0.5947], ["N", 0.9999, 0.3361, 0.5958], ["Ga", 0.1652, 0.6665, 0.5531], ["Ga", 0.3334, 0.0005, 0.5517], ["Ga", 0.166, 0.1658, 0.5528], ["Ga", 0.3323, 0.4984, 0.5524], ["Ga", 0.5007, 0.8336, 0.5518], ["Ga", 0.5003, 0.3342, 0.5521], ["Ga", 0.6655, 0.6665, 0.552], ["Ga", 0.8333, 0.0013, 0.5533], ["Ga", 0.6681, 0.1666, 0.5521], ["Ga", 0.8344, 0.5002, 0.5519], ["Ga", 0.0006, 0.8347, 0.5523], ["Ga", 0.9998, 0.3336, 0.5534], ["N", 0.0, 0.5, 0.5385], ["N", 0.1667, 0.8333, 0.5385], ["N", 0.0, 0.0, 0.5385], ["N", 0.1667, 0.3333, 0.5385], ["N", 0.3333, 0.6667, 0.5385], ["N", 0.3333, 0.1667, 0.5385], ["N", 0.5, 0.5, 0.5385], ["N", 0.6667, 0.8333, 0.5385], ["N", 0.5, 0.0, 0.5385], ["N", 0.6667, 0.3333, 0.5385], ["N", 0.8333, 0.6667, 0.5385], ["N", 0.8333, 0.1667, 0.5385], ["Ga", 0.0, 0.5, 0.496], ["Ga", 0.1667, 0.8333, 0.496], ["Ga", 0.0, 0.0, 0.496], ["Ga", 0.1667, 0.3333, 0.496], ["Ga", 0.3333, 0.6667, 0.496], ["Ga", 0.3333, 0.1667, 0.496], ["Ga", 0.5, 0.5, 0.496], ["Ga", 0.6667, 0.8333, 0.496], ["Ga", 0.5, 0.0, 0.496], ["Ga", 0.6667, 0.3333, 0.496], ["Ga", 0.8333, 0.6667, 0.496], ["Ga", 0.8333, 0.1667, 0.496], ["N", 0.1667, 0.6667, 0.4821], ["N", 0.3333, 1.0, 0.4821], ["N", 0.1667, 0.1667, 0.4821], ["N", 0.3333, 0.5, 0.4821], ["N", 0.5, 0.8333, 0.4821], ["N", 0.5, 0.3333, 0.4821], ["N", 0.6667, 0.6667, 0.4821], ["N", 0.8333, 1.0, 0.4821], ["N", 0.6667, 0.1667, 0.4821], ["N", 0.8333, 0.5, 0.4821], ["N", 0.0, 0.8333, 0.4821], ["N", 1.0, 0.3333, 0.4821], ["Ga", 0.1667, 0.6667, 0.4397], ["Ga", 0.3333, 1.0, 0.4397], ["Ga", 0.1667, 0.1667, 0.4397], ["Ga", 0.3333, 0.5, 0.4397], ["Ga", 0.5, 0.8333, 0.4397], ["Ga", 0.5, 0.3333, 0.4397], ["Ga", 0.6667, 0.6667, 0.4397], ["Ga", 0.8333, 1.0, 0.4397], ["Ga", 0.6667, 0.1667, 0.4397], ["Ga", 0.8333, 0.5, 0.4397], ["Ga", 0.0, 0.8333, 0.4397], ["Ga", 1.0, 0.3333, 0.4397], ["N", 0.0, 0.5, 0.4258], ["N", 0.1667, 0.8333, 0.4258], ["N", 0.0, 0.0, 0.4258], ["N", 0.1667, 0.3333, 0.4258], ["N", 0.3333, 0.6667, 0.4258], ["N", 0.3333, 0.1667, 0.4258], ["N", 0.5, 0.5, 0.4258], ["N", 0.6667, 0.8333, 0.4258], ["N", 0.5, 0.0, 0.4258], ["N", 0.6667, 0.3333, 0.4258], ["N", 0.8333, 0.6667, 0.4258], ["N", 0.8333, 0.1667, 0.4258], ["Ga", 0.0, 0.5, 0.3833], ["Ga", 0.1667, 0.8333, 0.3833], ["Ga", 0.0, 0.0, 0.3833], ["Ga", 0.1667, 0.3333, 0.3833], ["Ga", 0.3333, 0.6667, 0.3833], ["Ga", 0.3333, 0.1667, 0.3833], ["Ga", 0.5, 0.5, 0.3833], ["Ga", 0.6667, 0.8333, 0.3833], ["Ga", 0.5, 0.0, 0.3833], ["Ga", 0.6667, 0.3333, 0.3833], ["Ga", 0.8333, 0.6667, 0.3833], ["Ga", 0.8333, 0.1667, 0.3833], ["N", 0.1667, 0.6667, 0.3694], ["N", 0.3333, 1.0, 0.3694], ["N", 0.1667, 0.1667, 0.3694], ["N", 0.3333, 0.5, 0.3694], ["N", 0.5, 0.8333, 0.3694], ["N", 0.5, 0.3333, 0.3694], ["N", 0.6667, 0.6667, 0.3694], ["N", 0.8333, 1.0, 0.3694], ["N", 0.6667, 0.1667, 0.3694], ["N", 0.8333, 0.5, 0.3694], ["N", 0.0, 0.8333, 0.3694], ["N", 1.0, 0.3333, 0.3694], ["H", 0.3333, 1.0, 0.3473], ["H", 0.1667, 0.1667, 0.3473], ["H", 0.3333, 0.5, 0.3473], ["H", 0.5, 0.8333, 0.3473], ["H", 0.6667, 0.6667, 0.3473], ["H", 0.6667, 0.1667, 0.3473], ["H", 0.8333, 0.5, 0.3473], ["H", 0.0, 0.8333, 0.3473], ["H", 1.0, 0.3333, 0.3473], ["Ga", 0.0053, 0.507, 0.0006], ["Ga", 0.1695, 0.8369, 0.9993], ["Ga", 0.0032, 0.0078, 0.9995], ["Ga", 0.1704, 0.3408, 0.0007], ["Ga", 0.3389, 0.6736, 0.9994], ["Ga", 0.3364, 0.1693, 0.0008], ["Ga", 0.5018, 0.5048, 0.998], ["Ga", 0.6719, 0.8467, 0.0006], ["Ga", 0.501, 0.0043, 0.0006], ["Ga", 0.6687, 0.335, 0.0015], ["Ga", 0.8316, 0.6733, 0.9967], ["Ga", 0.8389, 0.1773, 0.0002], ["N", 0.1722, 0.674, 0.0139], ["N", 0.3338, 0.0028, 0.0146], ["N", 0.1704, 0.1723, 0.0139], ["N", 0.3383, 0.5059, 0.0135], ["N", 0.5036, 0.8401, 0.0148], ["N", 0.5025, 0.3384, 0.0134], ["N", 0.6677, 0.6741, 0.0124], ["N", 0.8397, 0.0094, 0.0145], ["N", 0.6689, 0.1686, 0.0146], ["N", 0.8354, 0.508, 0.0123], ["N", 0.0002, 0.8368, 0.0117], ["N", 0.0048, 0.3408, 0.015], ["Ga", 0.1681, 0.668, 0.0561], ["Ga", 0.3334, 0.9999, 0.0565], ["Ga", 0.1669, 0.1673, 0.0562], ["Ga", 0.3346, 0.5012, 0.0559], ["Ga", 0.5005, 0.8341, 0.0565], ["Ga", 0.5001, 0.3342, 0.0561], ["Ga", 0.6669, 0.6676, 0.0554], ["Ga", 0.8343, 0.0014, 0.0564], ["Ga", 0.667, 0.1661, 0.0566], ["Ga", 0.834, 0.5018, 0.0557], ["Ga", 0.9998, 0.8335, 0.0552], ["Ga", 0.0006, 0.3339, 0.0567], ["N", 0.0, 0.5, 0.0702], ["N", 0.1667, 0.8333, 0.0702], ["N", 0.0, 0.0, 0.0702], ["N", 0.1667, 0.3333, 0.0702], ["N", 0.3333, 0.6667, 0.0702], ["N", 0.3333, 0.1667, 0.0702], ["N", 0.5, 0.5, 0.0702], ["N", 0.6667, 0.8333, 0.0702], ["N", 0.5, 0.0, 0.0702], ["N", 0.6667, 0.3333, 0.0702], ["N", 0.8333, 0.6667, 0.0702], ["N", 0.8333, 0.1667, 0.0702], ["Ga", 0.0, 0.5, 0.1127], ["Ga", 0.1667, 0.8333, 0.1127], ["Ga", 0.0, 0.0, 0.1127], ["Ga", 0.1667, 0.3333, 0.1127], ["Ga", 0.3333, 0.6667, 0.1127], ["Ga", 0.3333, 0.1667, 0.1127], ["Ga", 0.5, 0.5, 0.1127], ["Ga", 0.6667, 0.8333, 0.1127], ["Ga", 0.5, 0.0, 0.1127], ["Ga", 0.6667, 0.3333, 0.1127], ["Ga", 0.8333, 0.6667, 0.1127], ["Ga", 0.8333, 0.1667, 0.1127], ["N", 0.1667, 0.6667, 0.1266], ["N", 0.3333, 1.0, 0.1266], ["N", 0.1667, 0.1667, 0.1266], ["N", 0.3333, 0.5, 0.1266], ["N", 0.5, 0.8333, 0.1266], ["N", 0.5, 0.3333, 0.1266], ["N", 0.6667, 0.6667, 0.1266], ["N", 0.8333, 1.0, 0.1266], ["N", 0.6667, 0.1667, 0.1266], ["N", 0.8333, 0.5, 0.1266], ["N", 0.0, 0.8333, 0.1266], ["N", 1.0, 0.3333, 0.1266], ["Ga", 0.1667, 0.6667, 0.169], ["Ga", 0.3333, 1.0, 0.169], ["Ga", 0.1667, 0.1667, 0.169], ["Ga", 0.3333, 0.5, 0.169], ["Ga", 0.5, 0.8333, 0.169], ["Ga", 0.5, 0.3333, 0.169], ["Ga", 0.6667, 0.6667, 0.169], ["Ga", 0.8333, 1.0, 0.169], ["Ga", 0.6667, 0.1667, 0.169], ["Ga", 0.8333, 0.5, 0.169], ["Ga", 0.0, 0.8333, 0.169], ["Ga", 1.0, 0.3333, 0.169], ["N", 0.0, 0.5, 0.1829], ["N", 0.1667, 0.8333, 0.1829], ["N", 0.0, 0.0, 0.1829], ["N", 0.1667, 0.3333, 0.1829], ["N", 0.3333, 0.6667, 0.1829], ["N", 0.3333, 0.1667, 0.1829], ["N", 0.5, 0.5, 0.1829], ["N", 0.6667, 0.8333, 0.1829], ["N", 0.5, 0.0, 0.1829], ["N", 0.6667, 0.3333, 0.1829], ["N", 0.8333, 0.6667, 0.1829], ["N", 0.8333, 0.1667, 0.1829], ["Ga", 0.0, 0.5, 0.2254], ["Ga", 0.1667, 0.8333, 0.2254], ["Ga", 0.0, 0.0, 0.2254], ["Ga", 0.1667, 0.3333, 0.2254], ["Ga", 0.3333, 0.6667, 0.2254], ["Ga", 0.3333, 0.1667, 0.2254], ["Ga", 0.5, 0.5, 0.2254], ["Ga", 0.6667, 0.8333, 0.2254], ["Ga", 0.5, 0.0, 0.2254], ["Ga", 0.6667, 0.3333, 0.2254], ["Ga", 0.8333, 0.6667, 0.2254], ["Ga", 0.8333, 0.1667, 0.2254], ["N", 0.1667, 0.6667, 0.2393], ["N", 0.3333, 1.0, 0.2393], ["N", 0.1667, 0.1667, 0.2393], ["N", 0.3333, 0.5, 0.2393], ["N", 0.5, 0.8333, 0.2393], ["N", 0.5, 0.3333, 0.2393], ["N", 0.6667, 0.6667, 0.2393], ["N", 0.8333, 1.0, 0.2393], ["N", 0.6667, 0.1667, 0.2393], ["N", 0.8333, 0.5, 0.2393], ["N", 0.0, 0.8333, 0.2393], ["N", 1.0, 0.3333, 0.2393], ["H", 0.3333, 1.0, 0.2614], ["H", 0.1667, 0.1667, 0.2614], ["H", 0.3333, 0.5, 0.2614], ["H", 0.5, 0.8333, 0.2614], ["H", 0.6667, 0.6667, 0.2614], ["H", 0.6667, 0.1667, 0.2614], ["H", 0.8333, 0.5, 0.2614], ["H", 0.0, 0.8333, 0.2614], ["H", 1.0, 0.3333, 0.2614], ["O", 0.3373, 0.5908, 0.7013], ["O", 0.3809, 0.6995, 0.9611], ["Nb", 0.9866, 0.7027, 0.7288], ["Nb", 0.321, 0.9873, 0.9358], ["Hf", 0.991, 0.1562, 0.6738], ["Hf", 0.7241, 0.8284, 0.8725], ["O", 0.0406, 0.5191, 0.9619], ["Hf", 0.4883, 0.1231, 0.8086], ["O", 0.6953, 0.7113, 0.8365], ["O", 0.3928, 0.0854, 0.7443], ["O", 0.1845, 0.7948, 0.7435], ["Nb", 0.0654, 0.4181, 0.7368], ["O", 0.8685, 0.2116, 0.9607], ["O", 0.4976, 0.164, 0.9086], ["O", 0.4216, 0.2599, 0.8005], ["O", 0.6402, 0.2033, 0.7725], ["O", 0.1429, 0.3081, 0.7527], ["O", 0.5832, 0.7196, 0.9169], ["O", 0.9194, 0.3508, 0.7615], ["O", 0.0011, 0.0386, 0.9594], ["Nb", 0.8081, 0.2067, 0.7949], ["O", 0.2269, 0.0503, 0.9098], ["O", 0.9497, 0.7743, 0.6959], ["O", 0.4902, 0.9997, 0.6466], ["O", 0.3684, 0.6683, 0.6451], ["O", 0.9439, 0.1485, 0.8019], ["O", 0.1979, 0.904, 0.6469], ["O", 0.8409, 0.9354, 0.9076], ["O", 0.6538, 0.8014, 0.6485], ["O", 0.4381, 0.508, 0.7765], ["Hf", 0.0191, 0.0854, 0.7472], ["O", 0.4922, 0.8609, 0.749], ["O", 0.6881, 0.5071, 0.8066], ["Hf", 0.5126, 0.8392, 0.9358], ["O", 0.6692, 0.2987, 0.9626], ["O", 0.887, 0.3717, 0.9117], ["Hf", 0.3707, 0.216, 0.8774], ["O", 0.5685, 0.3982, 0.7437], ["O", 0.8205, 0.6755, 0.6449], ["O", 0.2174, 0.5909, 0.7475], ["O", 0.8121, 0.942, 0.7007], ["O", 0.4858, 0.4917, 0.65], ["O", 0.842, 0.624, 0.7532], ["Nb", 0.3598, 0.0096, 0.6683], ["O", 0.7237, 0.6497, 0.887], ["Nb", 0.8399, 0.3526, 0.6797], ["O", 0.8926, 0.9941, 0.8517], ["O", 0.713, 0.414, 0.6964], ["O", 0.0247, 0.2091, 0.9178], ["O", 0.7205, 0.197, 0.7064], ["O", 0.0161, 0.2944, 0.8606], ["O", 0.0842, 0.1289, 0.7082], ["O", 0.7083, 0.2349, 0.8722], ["O", 0.3075, 0.9552, 0.7973], ["O", 0.4369, 0.0897, 0.8512], ["Hf", 0.5521, 0.0367, 0.8791], ["O", 0.1371, 0.2787, 0.648], ["O", 0.0333, 0.9044, 0.7478], ["Nb", 0.6899, 0.2811, 0.9245], ["O", 0.6791, 0.7509, 0.7505], ["O", 0.8718, 0.3476, 0.8203], ["Nb", 0.8578, 0.0545, 0.9366], ["O", 0.3798, 0.1866, 0.6465], ["Nb", 0.6576, 0.5987, 0.9298], ["Hf", 0.5964, 0.2427, 0.7312], ["O", 0.6499, 0.0857, 0.8175], ["Hf", 0.1991, 0.203, 0.9348], ["Nb", 0.3051, 0.3266, 0.786], ["O", 0.8604, 0.5396, 0.8563], ["O", 0.5357, 0.8245, 0.699], ["Nb", 0.4831, 0.659, 0.6726], ["O", 0.9891, 0.5413, 0.7142], ["O", 0.195, 0.1545, 0.8544], ["Hf", 0.6415, 0.5582, 0.7693], ["O", 0.5213, 0.5011, 0.9579], ["O", 0.9581, 0.4776, 0.6506], ["O", 0.6746, 0.4369, 0.9158], ["O", 0.6922, 0.9094, 0.9617], ["O", 0.3903, 0.8949, 0.9091], ["O", 0.8161, 0.0534, 0.7524], ["O", 0.1845, 0.351, 0.9603], ["Nb", 0.6962, 0.547, 0.8476], ["O", 0.8031, 0.6827, 0.9561], ["Nb", 0.8113, 0.7898, 0.6727], ["Nb", 0.3489, 0.7505, 0.7235], ["O", 0.2053, 0.3328, 0.8153], ["Nb", 0.6787, 0.894, 0.732], ["Nb", 0.0617, 0.4061, 0.9348], ["O", 0.9473, 0.976, 0.65], ["Nb", 0.233, 0.973, 0.7627], ["O", 0.4588, 0.1824, 0.6947], ["O", 0.4751, 0.9943, 0.9605], ["O", 0.6468, 0.6515, 0.6913], ["O", 0.1832, 0.8554, 0.9587], ["O", 0.5277, 0.3882, 0.8582], ["O", 0.1678, 0.516, 0.9078], ["Hf", 0.8943, 0.3837, 0.8656], ["O", 0.5805, 0.8826, 0.8687], ["O", 0.3206, 0.8674, 0.6968], ["O", 0.3359, 0.3241, 0.9067], ["O", 0.1869, 0.1212, 0.7727], ["Hf", 0.5443, 0.3566, 0.6693], ["O", 0.9957, 0.3243, 0.6991], ["O", 0.6767, 0.3283, 0.6463], ["Nb", 0.039, 0.1648, 0.8409], ["O", 0.3213, 0.1494, 0.9605], ["O", 0.8405, 0.1948, 0.6528], ["O", 0.6803, 0.0683, 0.9173]]}, "structure_after_r2scan": {"lattice_angstrom": [[9.567, 5.524, 0.0], [-9.567, 5.524, 0.0], [0.0, 0.0, 46.092]], "sites_fractional": [["Ga", 0.9951, 0.4935, 0.6121], ["Ga", 0.1678, 0.8362, 0.6089], ["Ga", 0.9937, 0.9915, 0.6098], ["Ga", 0.1646, 0.3263, 0.6088], ["Ga", 0.3331, 0.6632, 0.607], ["Ga", 0.335, 0.164, 0.6086], ["Ga", 0.4959, 0.495, 0.6083], ["Ga", 0.6644, 0.8283, 0.6093], ["Ga", 0.5005, 0.9972, 0.6065], ["Ga", 0.6684, 0.3295, 0.6071], ["Ga", 0.8314, 0.6615, 0.6052], ["Ga", 0.8327, 0.167, 0.6117], ["N", 0.163, 0.6636, 0.5972], ["N", 0.3348, 0.9985, 0.5936], ["N", 0.1642, 0.1573, 0.5954], ["N", 0.3296, 0.4934, 0.5944], ["N", 0.5009, 0.8306, 0.5942], ["N", 0.5013, 0.3322, 0.5945], ["N", 0.6622, 0.662, 0.5942], ["N", 0.8299, 0.9985, 0.5961], ["N", 0.6686, 0.1633, 0.5947], ["N", 0.8345, 0.4959, 0.5942], ["N", 0.0002, 0.8315, 0.5945], ["N", 0.999, 0.3312, 0.5958], ["Ga", 0.165, 0.6657, 0.5534], ["Ga", 0.3334, 0.0001, 0.552], ["Ga", 0.1662, 0.165, 0.5529], ["Ga", 0.3327, 0.4984, 0.5522], ["Ga", 0.5008, 0.8332, 0.5521], ["Ga", 0.5001, 0.3333, 0.5523], ["Ga", 0.6654, 0.6662, 0.5521], ["Ga", 0.8328, 0.0005, 0.5533], ["Ga", 0.6679, 0.1662, 0.5523], ["Ga", 0.8342, 0.4991, 0.5522], ["Ga", 0.0009, 0.8344, 0.5522], ["Ga", 0.9995, 0.3331, 0.5533], ["N", 0.0, 0.5, 0.5385], ["N", 0.1667, 0.8333, 0.5385], ["N", 0.0, 0.0, 0.5385], ["N", 0.1667, 0.3333, 0.5385], ["N", 0.3333, 0.6667, 0.5385], ["N", 0.3333, 0.1667, 0.5385], ["N", 0.5, 0.5, 0.5385], ["N", 0.6667, 0.8333, 0.5385], ["N", 0.5, 0.0, 0.5385], ["N", 0.6667, 0.3333, 0.5385], ["N", 0.8333, 0.6667, 0.5385], ["N", 0.8333, 0.1667, 0.5385], ["Ga", 0.0, 0.5, 0.496], ["Ga", 0.1667, 0.8333, 0.496], ["Ga", 0.0, 0.0, 0.496], ["Ga", 0.1667, 0.3333, 0.496], ["Ga", 0.3333, 0.6667, 0.496], ["Ga", 0.3333, 0.1667, 0.496], ["Ga", 0.5, 0.5, 0.496], ["Ga", 0.6667, 0.8333, 0.496], ["Ga", 0.5, 0.0, 0.496], ["Ga", 0.6667, 0.3333, 0.496], ["Ga", 0.8333, 0.6667, 0.496], ["Ga", 0.8333, 0.1667, 0.496], ["N", 0.1667, 0.6667, 0.4821], ["N", 0.3333, 1.0, 0.4821], ["N", 0.1667, 0.1667, 0.4821], ["N", 0.3333, 0.5, 0.4821], ["N", 0.5, 0.8333, 0.4821], ["N", 0.5, 0.3333, 0.4821], ["N", 0.6667, 0.6667, 0.4821], ["N", 0.8333, 1.0, 0.4821], ["N", 0.6667, 0.1667, 0.4821], ["N", 0.8333, 0.5, 0.4821], ["N", 0.0, 0.8333, 0.4821], ["N", 1.0, 0.3333, 0.4821], ["Ga", 0.1667, 0.6667, 0.4397], ["Ga", 0.3333, 1.0, 0.4397], ["Ga", 0.1667, 0.1667, 0.4397], ["Ga", 0.3333, 0.5, 0.4397], ["Ga", 0.5, 0.8333, 0.4397], ["Ga", 0.5, 0.3333, 0.4397], ["Ga", 0.6667, 0.6667, 0.4397], ["Ga", 0.8333, 1.0, 0.4397], ["Ga", 0.6667, 0.1667, 0.4397], ["Ga", 0.8333, 0.5, 0.4397], ["Ga", 0.0, 0.8333, 0.4397], ["Ga", 1.0, 0.3333, 0.4397], ["N", 0.0, 0.5, 0.4258], ["N", 0.1667, 0.8333, 0.4258], ["N", 0.0, 0.0, 0.4258], ["N", 0.1667, 0.3333, 0.4258], ["N", 0.3333, 0.6667, 0.4258], ["N", 0.3333, 0.1667, 0.4258], ["N", 0.5, 0.5, 0.4258], ["N", 0.6667, 0.8333, 0.4258], ["N", 0.5, 0.0, 0.4258], ["N", 0.6667, 0.3333, 0.4258], ["N", 0.8333, 0.6667, 0.4258], ["N", 0.8333, 0.1667, 0.4258], ["Ga", 0.0, 0.5, 0.3833], ["Ga", 0.1667, 0.8333, 0.3833], ["Ga", 0.0, 0.0, 0.3833], ["Ga", 0.1667, 0.3333, 0.3833], ["Ga", 0.3333, 0.6667, 0.3833], ["Ga", 0.3333, 0.1667, 0.3833], ["Ga", 0.5, 0.5, 0.3833], ["Ga", 0.6667, 0.8333, 0.3833], ["Ga", 0.5, 0.0, 0.3833], ["Ga", 0.6667, 0.3333, 0.3833], ["Ga", 0.8333, 0.6667, 0.3833], ["Ga", 0.8333, 0.1667, 0.3833], ["N", 0.1667, 0.6667, 0.3694], ["N", 0.3333, 1.0, 0.3694], ["N", 0.1667, 0.1667, 0.3694], ["N", 0.3333, 0.5, 0.3694], ["N", 0.5, 0.8333, 0.3694], ["N", 0.5, 0.3333, 0.3694], ["N", 0.6667, 0.6667, 0.3694], ["N", 0.8333, 1.0, 0.3694], ["N", 0.6667, 0.1667, 0.3694], ["N", 0.8333, 0.5, 0.3694], ["N", 0.0, 0.8333, 0.3694], ["N", 1.0, 0.3333, 0.3694], ["H", 0.3333, 1.0, 0.3473], ["H", 0.1667, 0.1667, 0.3473], ["H", 0.3333, 0.5, 0.3473], ["H", 0.5, 0.8333, 0.3473], ["H", 0.6667, 0.6667, 0.3473], ["H", 0.6667, 0.1667, 0.3473], ["H", 0.8333, 0.5, 0.3473], ["H", 0.0, 0.8333, 0.3473], ["H", 1.0, 0.3333, 0.3473], ["Ga", 0.0057, 0.5055, 0.0009], ["Ga", 0.1681, 0.8356, 0.9997], ["Ga", 0.0002, 0.0051, 0.9994], ["Ga", 0.1692, 0.3388, 0.0004], ["Ga", 0.3374, 0.6723, 0.9991], ["Ga", 0.3349, 0.167, 0.0003], ["Ga", 0.5003, 0.5035, 0.999], ["Ga", 0.6697, 0.8441, 0.0009], ["Ga", 0.4998, 0.0028, 0.0001], ["Ga", 0.667, 0.3323, 0.0021], ["Ga", 0.83, 0.6712, 0.9973], ["Ga", 0.8386, 0.1752, 0.0007], ["N", 0.1714, 0.6729, 0.0141], ["N", 0.3333, 0.0016, 0.0145], ["N", 0.1689, 0.1704, 0.0136], ["N", 0.336, 0.5046, 0.0135], ["N", 0.5019, 0.8386, 0.0146], ["N", 0.5007, 0.3364, 0.0136], ["N", 0.6668, 0.6726, 0.013], ["N", 0.8378, 0.0072, 0.0147], ["N", 0.6682, 0.166, 0.0149], ["N", 0.835, 0.5056, 0.0122], ["N", 0.9988, 0.8351, 0.012], ["N", 0.0047, 0.3394, 0.0151], ["Ga", 0.1682, 0.668, 0.0562], ["Ga", 0.3335, 0.0, 0.0564], ["Ga", 0.1668, 0.1671, 0.056], ["Ga", 0.3339, 0.5009, 0.0559], ["Ga", 0.5001, 0.834, 0.0563], ["Ga", 0.4994, 0.3337, 0.0562], ["Ga", 0.6667, 0.6675, 0.0556], ["Ga", 0.834, 0.0011, 0.0564], ["Ga", 0.6666, 0.1654, 0.0567], ["Ga", 0.834, 0.5016, 0.0557], ["Ga", 0.9996, 0.8334, 0.0553], ["Ga", 0.0008, 0.3338, 0.0567], ["N", 0.0, 0.5, 0.0702], ["N", 0.1667, 0.8333, 0.0702], ["N", 0.0, 0.0, 0.0702], ["N", 0.1667, 0.3333, 0.0702], ["N", 0.3333, 0.6667, 0.0702], ["N", 0.3333, 0.1667, 0.0702], ["N", 0.5, 0.5, 0.0702], ["N", 0.6667, 0.8333, 0.0702], ["N", 0.5, 0.0, 0.0702], ["N", 0.6667, 0.3333, 0.0702], ["N", 0.8333, 0.6667, 0.0702], ["N", 0.8333, 0.1667, 0.0702], ["Ga", 0.0, 0.5, 0.1127], ["Ga", 0.1667, 0.8333, 0.1127], ["Ga", 0.0, 0.0, 0.1127], ["Ga", 0.1667, 0.3333, 0.1127], ["Ga", 0.3333, 0.6667, 0.1127], ["Ga", 0.3333, 0.1667, 0.1127], ["Ga", 0.5, 0.5, 0.1127], ["Ga", 0.6667, 0.8333, 0.1127], ["Ga", 0.5, 0.0, 0.1127], ["Ga", 0.6667, 0.3333, 0.1127], ["Ga", 0.8333, 0.6667, 0.1127], ["Ga", 0.8333, 0.1667, 0.1127], ["N", 0.1667, 0.6667, 0.1266], ["N", 0.3333, 1.0, 0.1266], ["N", 0.1667, 0.1667, 0.1266], ["N", 0.3333, 0.5, 0.1266], ["N", 0.5, 0.8333, 0.1266], ["N", 0.5, 0.3333, 0.1266], ["N", 0.6667, 0.6667, 0.1266], ["N", 0.8333, 1.0, 0.1266], ["N", 0.6667, 0.1667, 0.1266], ["N", 0.8333, 0.5, 0.1266], ["N", 0.0, 0.8333, 0.1266], ["N", 1.0, 0.3333, 0.1266], ["Ga", 0.1667, 0.6667, 0.169], ["Ga", 0.3333, 1.0, 0.169], ["Ga", 0.1667, 0.1667, 0.169], ["Ga", 0.3333, 0.5, 0.169], ["Ga", 0.5, 0.8333, 0.169], ["Ga", 0.5, 0.3333, 0.169], ["Ga", 0.6667, 0.6667, 0.169], ["Ga", 0.8333, 1.0, 0.169], ["Ga", 0.6667, 0.1667, 0.169], ["Ga", 0.8333, 0.5, 0.169], ["Ga", 0.0, 0.8333, 0.169], ["Ga", 1.0, 0.3333, 0.169], ["N", 0.0, 0.5, 0.1829], ["N", 0.1667, 0.8333, 0.1829], ["N", 0.0, 0.0, 0.1829], ["N", 0.1667, 0.3333, 0.1829], ["N", 0.3333, 0.6667, 0.1829], ["N", 0.3333, 0.1667, 0.1829], ["N", 0.5, 0.5, 0.1829], ["N", 0.6667, 0.8333, 0.1829], ["N", 0.5, 0.0, 0.1829], ["N", 0.6667, 0.3333, 0.1829], ["N", 0.8333, 0.6667, 0.1829], ["N", 0.8333, 0.1667, 0.1829], ["Ga", 0.0, 0.5, 0.2254], ["Ga", 0.1667, 0.8333, 0.2254], ["Ga", 0.0, 0.0, 0.2254], ["Ga", 0.1667, 0.3333, 0.2254], ["Ga", 0.3333, 0.6667, 0.2254], ["Ga", 0.3333, 0.1667, 0.2254], ["Ga", 0.5, 0.5, 0.2254], ["Ga", 0.6667, 0.8333, 0.2254], ["Ga", 0.5, 0.0, 0.2254], ["Ga", 0.6667, 0.3333, 0.2254], ["Ga", 0.8333, 0.6667, 0.2254], ["Ga", 0.8333, 0.1667, 0.2254], ["N", 0.1667, 0.6667, 0.2393], ["N", 0.3333, 1.0, 0.2393], ["N", 0.1667, 0.1667, 0.2393], ["N", 0.3333, 0.5, 0.2393], ["N", 0.5, 0.8333, 0.2393], ["N", 0.5, 0.3333, 0.2393], ["N", 0.6667, 0.6667, 0.2393], ["N", 0.8333, 1.0, 0.2393], ["N", 0.6667, 0.1667, 0.2393], ["N", 0.8333, 0.5, 0.2393], ["N", 0.0, 0.8333, 0.2393], ["N", 1.0, 0.3333, 0.2393], ["H", 0.3333, 1.0, 0.2614], ["H", 0.1667, 0.1667, 0.2614], ["H", 0.3333, 0.5, 0.2614], ["H", 0.5, 0.8333, 0.2614], ["H", 0.6667, 0.6667, 0.2614], ["H", 0.6667, 0.1667, 0.2614], ["H", 0.8333, 0.5, 0.2614], ["H", 0.0, 0.8333, 0.2614], ["H", 1.0, 0.3333, 0.2614], ["O", 0.3371, 0.57, 0.7007], ["O", 0.3749, 0.6965, 0.9606], ["Nb", 0.9694, 0.6637, 0.7287], ["Nb", 0.3119, 0.9713, 0.9349], ["Hf", 0.0063, 0.1572, 0.6711], ["Hf", 0.7106, 0.8056, 0.8735], ["O", 0.0461, 0.5134, 0.9623], ["Hf", 0.4635, 0.0954, 0.81], ["O", 0.6774, 0.6808, 0.8383], ["O", 0.3942, 0.0399, 0.744], ["O", 0.1746, 0.7551, 0.7414], ["Nb", 0.048, 0.382, 0.7386], ["O", 0.8734, 0.2086, 0.9614], ["O", 0.4831, 0.1447, 0.9072], ["O", 0.3955, 0.2262, 0.8011], ["O", 0.6251, 0.1755, 0.7761], ["O", 0.1161, 0.2611, 0.7513], ["O", 0.5722, 0.7082, 0.9161], ["O", 0.9083, 0.3274, 0.7651], ["O", 0.9922, 0.0281, 0.9596], ["Nb", 0.7965, 0.209, 0.8014], ["O", 0.2121, 0.0342, 0.9104], ["O", 0.9347, 0.7308, 0.6955], ["O", 0.4918, 0.9911, 0.6469], ["O", 0.3721, 0.6607, 0.6454], ["O", 0.902, 0.1242, 0.8069], ["O", 0.1976, 0.8899, 0.6478], ["O", 0.8304, 0.9177, 0.9087], ["O", 0.6579, 0.7923, 0.6495], ["O", 0.4196, 0.468, 0.7766], ["Hf", 0.007, 0.0387, 0.7392], ["O", 0.4805, 0.8186, 0.7514], ["O", 0.6792, 0.4744, 0.8088], ["Hf", 0.5068, 0.8332, 0.9346], ["O", 0.6527, 0.2804, 0.964], ["O", 0.8637, 0.3599, 0.918], ["Hf", 0.3536, 0.1972, 0.878], ["O", 0.5523, 0.3589, 0.7454], ["O", 0.8316, 0.6707, 0.6444], ["O", 0.2064, 0.5523, 0.7466], ["O", 0.8275, 0.9018, 0.7076], ["O", 0.4841, 0.4778, 0.6496], ["O", 0.826, 0.5832, 0.7535], ["Nb", 0.3594, 0.9934, 0.6694], ["O", 0.7171, 0.6326, 0.889], ["Nb", 0.8386, 0.3392, 0.6814], ["O", 0.8832, 0.9606, 0.8527], ["O", 0.7077, 0.3943, 0.6983], ["O", 0.013, 0.1956, 0.9178], ["O", 0.7192, 0.1786, 0.7069], ["O", 0.9926, 0.2584, 0.8628], ["O", 0.097, 0.1077, 0.7027], ["O", 0.7148, 0.2402, 0.8766], ["O", 0.2877, 0.9219, 0.7971], ["O", 0.4124, 0.0658, 0.8523], ["Hf", 0.5612, 0.0409, 0.8749], ["O", 0.1526, 0.2886, 0.6474], ["O", 0.0238, 0.861, 0.7462], ["Nb", 0.6655, 0.2667, 0.9254], ["O", 0.6677, 0.7119, 0.7554], ["O", 0.8758, 0.3517, 0.8257], ["Nb", 0.8436, 0.0429, 0.9358], ["O", 0.3783, 0.1742, 0.6477], ["Nb", 0.6502, 0.593, 0.9311], ["Hf", 0.5897, 0.2117, 0.7327], ["O", 0.6337, 0.091, 0.8275], ["Hf", 0.1853, 0.1846, 0.9353], ["Nb", 0.28, 0.2865, 0.783], ["O", 0.8562, 0.527, 0.861], ["O", 0.543, 0.8007, 0.7012], ["Nb", 0.4835, 0.6425, 0.6724], ["O", 0.9707, 0.4971, 0.714], ["O", 0.181, 0.1342, 0.8546], ["Hf", 0.6258, 0.5176, 0.7717], ["O", 0.5126, 0.5019, 0.9591], ["O", 0.9554, 0.4617, 0.6515], ["O", 0.6464, 0.4203, 0.9188], ["O", 0.6852, 0.9006, 0.962], ["O", 0.379, 0.8808, 0.9088], ["O", 0.8144, 0.0143, 0.7537], ["O", 0.1774, 0.342, 0.9597], ["Nb", 0.6889, 0.5234, 0.85], ["O", 0.7978, 0.6745, 0.957], ["Nb", 0.8103, 0.7752, 0.6727], ["Nb", 0.3436, 0.7225, 0.7239], ["O", 0.1724, 0.2824, 0.812], ["Nb", 0.6721, 0.8557, 0.7364], ["Nb", 0.0442, 0.3875, 0.9358], ["O", 0.9461, 0.9665, 0.6501], ["Nb", 0.2261, 0.935, 0.7608], ["O", 0.456, 0.1633, 0.6958], ["O", 0.4694, 0.9885, 0.9601], ["O", 0.6448, 0.6261, 0.6898], ["O", 0.1781, 0.8445, 0.9592], ["O", 0.5193, 0.3673, 0.8602], ["O", 0.1011, 0.4782, 0.9009], ["Hf", 0.9148, 0.3896, 0.8732], ["O", 0.5793, 0.8761, 0.8694], ["O", 0.3302, 0.8498, 0.6969], ["O", 0.3187, 0.3074, 0.9068], ["O", 0.1847, 0.0882, 0.7649], ["Hf", 0.5412, 0.3426, 0.6711], ["O", 0.9881, 0.2922, 0.7001], ["O", 0.6726, 0.3189, 0.6472], ["Nb", 0.0196, 0.1363, 0.842], ["O", 0.3141, 0.1403, 0.9604], ["O", 0.8426, 0.1798, 0.6525], ["O", 0.6737, 0.0532, 0.9181]]}, "definitions": "The barrier for holes is the channel's valence edge less the insulator's, and that for electrons is the insulator's conduction edge less the channel's. By our own rule, the glass's valence edge passes over one filled level for every 20 anions, which in oxides usually puts it 0.2 to 0.7 eV under the highest, and with nitrogen can put it further. Its conduction edge passes over up to as many empty levels that are spread over fewer than ten atoms.", "run_times": ["r²SCAN and HSE06 on the channel's crystal (4 atoms): 11 s on 16 vCPUs (Intel Xeon).", "melt, quench and vibrations of the glass with PET-MAD, 6 runs (99 atoms): 2,102 to 2,988 s each on 4 vCPUs (AMD EPYC).", "r²SCAN relaxation of the glass in the DFT code, 6 runs (99 atoms): 211 to 707 s each on 16 vCPUs (AMD EPYC, Intel Xeon).", "levels of the glass in the DFT code, once with HSE06 and twice with dielectric-dependent PBE0, 6 runs (99 atoms): 361 to 695 s each on 16 vCPUs (AMD EPYC, Intel Xeon).", "melt and quench of the insulator on the channel with PET-MAD, 10 runs (276 atoms): 835 to 1,958 s each on 16 vCPUs (AMD EPYC, Intel Xeon).", "r²SCAN relaxation of the stack in the DFT code, 10 runs (366 atoms): 348 to 1,530 s each on 16 vCPUs (AMD EPYC, Intel Xeon)."]}